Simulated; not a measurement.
{"formula": "CsCdInTe3", "space_group": "C2/c", "property": "relaxed structure and ground state", "method": {"name": "r²SCAN", "program": "dft", "spin_orbit_shift_from": {"band gap": "r²SCAN+SOC", "formation energy": "r²SCAN+SOC"}, "in_general": "The crystal is relaxed with density functional theory in a plane-wave PAW code, using r²SCAN, a meta-GGA functional, with spin. DFT starts from a learned potential's guess (PET-MAD or PET-OMat) where that lies near the starting structure, and from the starting structure too where the guess goes far. A few collinear magnetic orders are tried wherever a moment survives, and the relaxation keeps the starting symmetry unless such an order lowers it. All this is at 0 K, for perfectly ordered crystals, without zero-point energy, spin–orbit coupling, a Hubbard U or long-range dispersion forces."}, "caution": "Some of these results are doubtful; see the notes after them.", "structure": {"cell": {"a": 12.731, "b": 12.732, "c": 24.717, "beta": 97.39}, "sites": [["Cs", "8f", 0.0813, 0.3119, 0.0772], ["Cs", "8f", 0.1676, 0.063, 0.4227], ["Cd", "4e", 0, 0.4402, 0.25], ["Cd", "4e", 0, 0.9347, 0.25], ["Cd", "8f", 0.2472, 0.3125, 0.75], ["In", "8f", 0.0321, 0.3126, 0.8783], ["In", "8f", 0.2182, 0.0625, 0.6223], ["Te", "8f", 0.0758, 0.1874, 0.5523], ["Te", "8f", 0.0989, 0.0712, 0.1802], ["Te", "8f", 0.1164, 0.4467, 0.6795], ["Te", "8f", 0.1337, 0.3037, 0.3198], ["Te", "8f", 0.1517, 0.1785, 0.8205], ["Te", "8f", 0.1746, 0.4377, 0.9478]], "relaxed_in": "r²SCAN", "starting_structure": "a measured one from the Crystallography Open Database", "before_relaxation": {"space_group": "C2/c", "cell": {"a": 12.523, "b": 12.517, "c": 24.441, "beta": 97.38}, "sites": [["Cs", "8f", 0.0813, 0.3122, 0.0762], ["Cs", "8f", 0.1681, 0.0627, 0.4238], ["Cd", "4e", 0, 0.4395, 0.25], ["Cd", "4e", 0, 0.9357, 0.25], ["Cd", "8f", 0.2478, 0.3127, 0.75], ["In", "8f", 0.0321, 0.3124, 0.8782], ["In", "8f", 0.218, 0.0625, 0.6221], ["Te", "8f", 0.0756, 0.1875, 0.552], ["Te", "8f", 0.0979, 0.0718, 0.1795], ["Te", "8f", 0.1172, 0.4477, 0.6793], ["Te", "8f", 0.1331, 0.3033, 0.3205], ["Te", "8f", 0.1525, 0.1774, 0.8206], ["Te", "8f", 0.1746, 0.4374, 0.9479]]}}, "values": {"volume_Å3_per_atom": 41.39, "density_g_per_cm3": 4.97, "formation_energy_eV_per_atom": -0.821, "cohesive_energy_eV_per_atom": 2.65, "band_gap_eV": 1.7, "least_direct_gap_eV": 1.7, "formation_energy_with_spin_orbit_eV_per_atom": -0.815, "band_gap_with_spin_orbit_eV": 1.45, "magnetic_order": "none"}, "measured": ["Measured at an unlisted temperature: a = 12.523 Å, b = 12.517 Å, c = 24.441 Å and β = 97.38° (Li et al., Chemistry of Materials, 2013; COD 4001777). The relaxed volume is 4.6% larger. In the measured cell, the relaxed fractional coordinates put every atom within 0.03 Å of its measured place."], "notes_on_the_results": {"notes": ["Relaxed CsCdInTe₃: space group C2/c, 48 atoms in the primitive cell, 41.39 Å³ per atom, 4.97 g/cm³", "Neighbours: Cs1 and Cs2 have 8 Te (6 at 3.89 to 3.97 and 2 at 4.54 Å) and 2 Cs at 4.48 to 4.52 Å. Cd1, Cd2 and Cd3 have 4 Te at 2.82 to 2.85 Å [CdTe₄ tetrahedron, angles 105 to 119°]. In1 and In2 have 4 Te at 2.79 to 2.83 Å [InTe₄ tetrahedron, angles 105 to 119°]. Te1 and Te6 have 2 In at 2.82 to 2.83 Å (105 to 106° apart) and 4 Cs (2 at 3.89 to 3.90 and 2 at 4.54 Å). Te2, Te3, Te4 and Te5 have 1 In at 2.79 to 2.80 Å, 2 Cd at 2.82 to 2.85 Å and 2 Cs at 3.97 Å.", "Formation energy: −0.821 eV per atom, from bcc Cs (space group Im-3m), hcp Cd (space group P6_3/mmc), tetragonal In (space group I4/mmm) and trigonal Te (space group P3_121).", "Magnetism: no moments survive from a start with parallel spins.", "Band gap (r²SCAN): 1.70 eV, direct, at Γ.", "Band gap in r²SCAN, with spin–orbit coupling: 1.45 eV, against 1.70 eV without it. The edges weren't searched for, so the gap with it may be narrower. With it the gap is direct, or nearly so.", "In r²SCAN the coupling raises the formation energy by 0.006 eV per atom, to −0.815."], "on_the_method": {"caveats": ["The edges weren't searched for, so the gap with spin–orbit coupling may be narrower. With it the gap is direct, or nearly so."]}}, "run_times": {"this_calculation": ["The learned potential PET-MAD, first guess at the structure, which DFT may not use (48 atoms): 14 s on 4 vCPUs (AMD EPYC).", "r²SCAN single point, 2 runs (48 atoms, 9 k-points): 14 s and 73 s (spin-polarised) on 16 vCPUs.", "r²SCAN relaxation, 2 runs (48 atoms): 55 s (24 k-points, 2 steps) and 1.9 min (9 k-points, 6 steps) on 16 vCPUs.", "r²SCAN single point with band energies, 2 runs (48 atoms, 9 k-points): 27 s (bands at 12 k-points) and 45 s (bands at 26 k-points) on 16 vCPUs (AMD EPYC).", "r²SCAN+SOC single point with band energies (48 atoms, 9 k-points, bands at 10 k-points): 2.7 min on 16 vCPUs (Intel Xeon).", "Together these used 2.2 vCPU-hours."]}}